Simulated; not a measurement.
{"formula": "BaSb3", "space_group": "C2/m", "property": "Seebeck coefficient against doping and temperature", "of": {"carriers": "electrons"}, "method": {"name": "Boltzmann equation at a constant relaxation time, on r²SCAN's bands with spin–orbit coupling and without rVV10", "program": "The DFT code and BoltzTraP2 26.3.1", "known_error": "In our tests on six undoped semimetals at 300 K, it had the wrong sign in four, and missed the measured coefficients by 9 to 177 μV/K. In later tests with the DFT code on ScAs and WSi₂, whose bands overlap by over 1 eV, it had the right signs, and missed their small coefficients by up to 7 μV/K. Our only test on a doped crystal whose bands overlap by over 0.1 eV in r²SCAN was Cu₃SbSe₄, which is really a semiconductor, and there it missed measured coefficients by up to 340 μV/K."}, "notes": ["BoltzTraP2 interpolated the bands from 793 k-points that symmetry leaves distinct, and misses further points near the edges by about 3 meV.", "Each mass is that of one parabolic band with as many electrons and the same conductivity or Seebeck coefficient. Those are of the electrons alone, and count the undoped crystal's own among them.", "The values without an axis are for grains of all orientations side by side. In so low a symmetry the axes are the conductivity's principal ones, which are found anew at each doping and temperature.", "While one sign of carrier conducts, the coefficient depends on how the relaxation time changes with energy, and not on its length. The second set of values has scattering in proportion to the density of states, which in doped crystals missed measurements by more, nearly always falling short, and sometimes had the wrong sign. Among undoped semimetals it had the measured sign in CoSi, NbP, NbAs, TaAs and ScAs, but on r²SCAN's bands not in Fe₂VAl.", "Doping only moves the Fermi level in the static crystal's bands, which is crude at 10²¹ per cm³. Phonon drag and polarons are left out, and whether the crystal can be so doped or so heated isn't calculated."], "caution": "Some of these results are doubtful; see the notes after them.", "values": {"net_doping_per_cm3": [1e+18, 1e+19, 1e+20, 1e+21], "seebeck_coefficient_microvolt_per_K": {"300 K": [2, 2, -1, -24], "600 K": [-3, -3, -7, -44], "900 K": [-12, -12, -17, -55]}, "seebeck_coefficient_with_scattering_by_density_of_states_microvolt_per_K": {"300 K": [20, 21, 29, -10], "600 K": [27, 28, 32, -3], "900 K": [27, 27, 29, 7]}, "seebeck_coefficient_by_axis_microvolt_per_K": {"best conducting": {"300 K": [4, 4, 4, -19], "600 K": [5, 5, 3, -33], "900 K": [1, 1, -3, -41]}, "second": {"300 K": [0, -1, -5, -38], "600 K": [-8, -9, -16, -68], "900 K": [-21, -22, -32, -88]}, "third": {"300 K": [-8, -9, -18, -7], "600 K": [-32, -33, -38, -19], "900 K": [-52, -52, -50, -22]}}, "conductivity_over_relaxation_time_1e18_per_ohm_m_s": {"300 K": [51, 51, 51, 68], "600 K": [53, 53, 53, 72], "900 K": [56, 56, 57, 75]}, "conductivity_over_relaxation_time_by_axis_1e18_per_ohm_m_s": {"best conducting": {"300 K": [96, 95, 94, 100], "600 K": [97, 97, 96, 110], "900 K": [100, 100, 100, 120]}, "second": {"300 K": [42, 42, 42, 77], "600 K": [44, 44, 44, 79], "900 K": [46, 46, 47, 81]}, "third": {"300 K": [17, 17, 17, 27], "600 K": [19, 19, 20, 28], "900 K": [21, 22, 22, 29]}}, "undoped_seebeck_coefficient_microvolt_per_K": {"300 K": 2, "600 K": -3, "900 K": -12}, "undoped_seebeck_coefficient_with_scattering_by_density_of_states_microvolt_per_K": {"300 K": 20, "600 K": 27, "900 K": 27}, "undoped_seebeck_coefficient_by_axis_microvolt_per_K": {"best conducting": {"300 K": 4, "600 K": 5, "900 K": 1}, "second": {"300 K": 0, "600 K": -8, "900 K": -21}, "third": {"300 K": -8, "600 K": -32, "900 K": -52}}, "undoped_conductivity_over_relaxation_time_1e18_per_ohm_m_s": {"300 K": 51, "600 K": 53, "900 K": 56}, "undoped_conductivity_over_relaxation_time_by_axis_1e18_per_ohm_m_s": {"best conducting": {"300 K": 96, "600 K": 97, "900 K": 100}, "second": {"300 K": 42, "600 K": 44, "900 K": 46}, "third": {"300 K": 17, "600 K": 19, "900 K": 21}}, "undoped_carriers_of_each_sign_per_cm3": {"300 K": 2.9e+20, "600 K": 3.1e+20, "900 K": 3.6e+20}, "fermi_level_above_the_conduction_band_bottom_eV": {"300 K": [0.39, 0.39, 0.42, 0.58], "600 K": [0.38, 0.38, 0.4, 0.58], "900 K": [0.36, 0.37, 0.39, 0.57]}, "conductivity_mass_in_electron_masses": {"300 K": [0.35, 0.35, 0.36, 0.44], "600 K": [0.36, 0.36, 0.37, 0.45], "900 K": [0.38, 0.38, 0.39, 0.47]}, "seebeck_mass_in_electron_masses": {"300 K": [0.51, 0.52, 0.62, 1.1], "600 K": [0.61, 0.62, 0.69, 1.1], "900 K": [0.71, 0.71, 0.76, 1.1]}, "highest_power_factor_over_relaxation_time_1e10_W_per_m_K2_s": {"300 K": 4.1, "600 K": 14, "900 K": 23}, "doping_at_that_power_factor_per_cm3": {"300 K": 1e+21, "600 K": 1e+21, "900 K": 1e+21}, "seebeck_coefficient_at_that_power_factor_microvolt_per_K": {"300 K": -24, "600 K": -44, "900 K": -55}, "overlap_of_these_bands_eV": 0.61}, "structure": {"cell": {"a": 10.831, "b": 8.559, "c": 6.502, "beta": 112.53}, "sites": [["Ba", "4i", 0.1636, 0, 0.323], ["Sb", "4i", 0.4877, 0, 0.7733], ["Sb", "8j", 0.1381, 0.2216, 0.7984]], "relaxed_in": "r²SCAN+rVV10", "starting_structure": "a calculated one from the Materials Project"}, "ground_state": {"method": "r²SCAN+rVV10", "program": "dft", "energy_above_hull_meV_per_atom": 0, "magnetic_order": "none"}, "notes_on_the_results": {"notes": ["The undoped crystal's own electrons and holes change the coefficient by 10 μV/K or more up to 10²⁰ per cm³ at 300 K, up to 10²¹ at 600 K and up to 10²¹ at 900 K, and the second set's often at heavier doping and lower temperature too. Those values, of which some even have their sign reversed, hang on the overlap, and on giving electrons and holes the same relaxation time. r²SCAN can close a real gap. HSE06 gives these bands no gap.", "The bands have an overlap of 0.61 eV, against an overlap of 0.65 eV without spin–orbit coupling. A narrow gap or an overlap can change much with the method, and these results with it.", "Within 0.3 eV of their bottom, the conduction bands have minima at the zone-boundary point k = (1, 0, 0) (one valley). Here k is in the reciprocal axes of the conventional cell. Valleys with a barrier of under 15 meV between them count as one.", "If the real crystal has a gap, even HSE06 may leave it too narrow or closed, since the structure was relaxed without one, which can move the bonds that set it.", "The undoped values hang on the overlap, and the coefficient above all on the assumption that electrons and holes have the same relaxation time. At 600 and 900 K the two sets disagree even in its sign, so the bands alone don't settle it.", "The highest power factor is sought among the dopings of 10¹⁷ to 10²¹ per cm³ that give the coefficient the carriers' own sign, and leave the Fermi level within 0.5 eV of the overlap. At 300, 600 and 900 K it is still rising at one of those limits. At 300, 600 and 900 K its coefficient is under 100 μV/K in size, so the carriers' own conduction of heat would leave a poor thermoelectric."]}, "run_times": {"this_property": ["r²SCAN single point (8 atoms, 36 k-points): 7 s on 4 vCPUs (AMD EPYC).", "r²SCAN single point (8 atoms, 336 k-points): 10 s on 16 vCPUs (AMD EPYC).", "r²SCAN single point with band energies, 2 runs (8 atoms, 175 k-points): 10 s (bands at 38 k-points) and 17 s (bands at 258 k-points) on 16 vCPUs (AMD EPYC).", "r²SCAN single point with band energies (8 atoms, 175 k-points, bands at 30 k-points): 28 s on 4 vCPUs (AMD EPYC).", "r²SCAN+SOC single point with band energies, 4 runs (8 atoms, 196 k-points): from 32 s (bands at 44 k-points) to 3.2 min (bands at 260 k-points) on 16 vCPUs (AMD EPYC), summing to 6.5 min.", "BoltzTraP2, band interpolation and Boltzmann transport (8 atoms, 8 bands, 793 irreducible k-points): 29 s on 4 vCPUs (Intel Xeon).", "BoltzTraP2, band interpolation and search for valleys (8 atoms, 8 bands, 793 irreducible k-points): 24 s on 4 vCPUs (Intel Xeon).", "Together these used 2.0 vCPU-hours."]}}